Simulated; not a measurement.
{"material": "amorphous Ta₅₁Si₃₄Hf₁₅ oxide", "nominal_atomic_percent": {"Hf": 4.61, "O": 69.28, "Si": 10.45, "Ta": 15.67}, "how_its_cells_were_made": "The learned potential PET-MAD-S 1.6 cooled 6 melts of about 102 atoms (starting temperature 4300 to 4500 K) at 95 to 99 K/ps, with its pressure corrected to DFT's, to 45% of their starting temperature, and then to 300 K in a few ps. VASP, in r²SCAN+rVV10 without spin, then relaxed each glass's atoms and volume at 0 K. Springs kept the hot anions from pairing. So fast a quench leaves more disorder than a real glass has, and the composition may really crystallise or unmix.", "cell": "Number 5 of 6. One cell's values scatter about the glass's.", "atoms_in_the_cell": {"Hf": 4, "O": 70, "Si": 11, "Ta": 16}, "structure": {"method": "A learned potential's quench, last relaxed in r²SCAN+rVV10 by our DFT code.", "cubic_cell_side_angstrom": 11.342, "positions_angstrom": {"Hf": [[1.99, 9.0, 1.71], [9.56, 5.4, 8.17], [2.1, 6.28, 10.21], [9.99, 5.43, 0.54]], "O": [[4.96, 7.92, 7.02], [8.97, 5.7, 5.86], [11.03, 7.24, 5.12], [0.75, 10.35, 5.05], [6.41, 0.95, 5.09], [5.07, 0.69, 0.87], [5.54, 10.42, 7.2], [3.45, 7.11, 8.99], [1.57, 10.45, 8.75], [1.09, 8.11, 0.03], [2.38, 4.45, 9.49], [0.83, 7.19, 8.81], [5.8, 2.73, 3.36], [6.39, 6.04, 5.85], [4.57, 2.44, 9.82], [2.93, 7.57, 2.69], [6.9, 6.9, 10.87], [2.47, 3.61, 6.78], [0.63, 3.26, 2.17], [10.18, 5.27, 9.95], [6.5, 7.76, 1.85], [2.52, 4.99, 2.43], [9.4, 0.77, 10.95], [3.4, 11.19, 5.31], [1.39, 5.02, 4.86], [3.11, 6.17, 6.48], [3.69, 9.75, 1.05], [2.21, 1.66, 8.83], [9.38, 7.3, 8.21], [8.19, 9.31, 9.88], [8.91, 2.09, 6.04], [3.45, 6.47, 0.37], [8.7, 1.92, 3.33], [2.36, 8.55, 7.0], [0.85, 5.23, 0.33], [10.24, 3.87, 4.17], [11.05, 5.68, 2.44], [4.45, 1.83, 7.22], [7.56, 4.44, 4.12], [5.91, 10.2, 2.62], [8.98, 2.55, 9.12], [6.01, 4.29, 0.21], [6.07, 9.77, 0.02], [2.99, 1.98, 3.73], [6.65, 3.24, 6.3], [8.33, 9.43, 1.69], [7.64, 4.92, 8.43], [4.95, 5.58, 2.38], [9.75, 7.59, 0.15], [4.69, 4.53, 8.11], [11.22, 1.01, 8.01], [0.27, 8.78, 2.91], [8.68, 11.1, 7.82], [0.34, 1.5, 4.41], [7.21, 2.07, 11.04], [8.21, 5.5, 1.54], [10.72, 9.21, 9.51], [0.61, 0.71, 10.65], [9.5, 3.38, 0.38], [1.96, 10.84, 2.66], [11.02, 4.71, 6.94], [10.89, 10.03, 0.58], [3.98, 3.11, 1.27], [3.95, 4.43, 4.74], [7.81, 7.15, 3.91], [6.21, 9.15, 4.94], [10.63, 9.25, 6.92], [10.83, 0.93, 1.78], [7.48, 8.68, 7.15], [9.03, 9.5, 4.21]], "Si": [[3.51, 6.25, 1.96], [10.89, 8.65, 11.06], [8.78, 2.28, 10.79], [0.97, 4.82, 1.91], [2.73, 4.81, 5.73], [10.76, 0.28, 0.32], [1.06, 0.61, 9.1], [3.48, 7.42, 7.42], [7.69, 5.88, 4.86], [6.03, 8.99, 6.53], [5.14, 10.45, 1.2]], "Ta": [[7.52, 8.64, 0.19], [10.88, 5.3, 5.18], [5.37, 2.42, 0.09], [9.42, 1.41, 7.68], [1.9, 0.34, 4.23], [6.27, 4.75, 7.23], [0.81, 8.86, 8.01], [10.62, 2.29, 3.11], [10.82, 9.01, 4.52], [4.08, 3.37, 3.13], [8.98, 9.1, 8.2], [7.41, 2.56, 4.55], [7.28, 8.94, 3.29], [4.95, 0.49, 6.15], [3.27, 3.18, 8.47], [6.5, 5.86, 1.06]]}}, "density": {"method": "The volume that VASP's r²SCAN+rVV10 gave after the learned potential's quench.", "known_error": "It was 4% from the measured density (root mean square) in 45 oxide glasses and dense films.", "g_per_cm3": 5.73}, "thermal_conductivity": {"method": "Calculated by the harmonic theory of Allen and Feldman, in r²SCAN+rVV10 without spin, by our plane-wave PAW DFT code. That relaxed the cell's atoms again at its volume, to 0.003 eV/Å, and found its force constants by perturbation theory, at 500 eV and Γ. They were interpolated to 4×4×4 wavevectors, with the long-ranged forces of the Born charges. A mode's diffusivity sums its couplings to the others by the heat flux, and we gave that sum's delta function a Gaussian's standard deviation of 1.2 meV, which is four spacings of the lower half of the modes. The modes have Bose–Einstein statistics, and the structure is frozen at every temperature. Anharmonicity, the long free paths of sound waves, any electrons' heat and a film's interfaces are left out.", "known_error": "It usually reads low, and it failed its check on films. For about 55 bulk oxide glasses at room temperature, it gave a median 0.8 of the measured value, and 0.65 to 1.1 for eight in ten. About a quarter of those were measured as diffusivities, which we multiplied by our own heat capacities. For 19 oxide and nitride films the median was 0.8 too, but that range was 0.5 to 1.6, and it predicted the changes between one laboratory's films no better than assuming none. In–Zn and In–Ga–Zn oxides read 0.45 to 0.75, and no oxide of Hf or Zr could be checked. Other temperatures are nearly unchecked, and the cold values can be much lower still, as Si₃N₄'s was at 100 K.", "cautions": ["Some of these results are doubtful; see the notes after them."], "at_300_k_w_per_m_k": 0.625, "along_x_y_and_z_at_300_k_w_per_m_k": [0.665, 0.675, 0.534], "by_temperature_w_per_m_k": {"100 K": 0.363, "150 K": 0.466, "200 K": 0.534, "250 K": 0.585, "300 K": 0.625, "400 K": 0.681, "500 K": 0.717, "600 K": 0.74}, "notes_on_the_results": {"cautions": ["In this cell, some interpolated modes away from Γ are imaginary, and are left out."]}}, "dielectric_response": {"method": "Perturbation theory in r²SCAN+rVV10 by our DFT code, on a shifted 2×2×2 mesh, with the ions' part from the harmonic modes at Γ. One soft mode can dominate that part in a cell.", "known_error": "These weren't themselves checked against measurements. In 356 oxide cells both constants were a median 2% above those of a method in VASP, whose static constant erred by about 25% against measured oxides. That one was 1.6 to 1.8 times too high for five of nine films with much La or Zr, and only 0.4 to 0.6 of the four highest measured constants, those of Nb₂O₅, SrTa₂O₆, LaLuO₃ and a bismuth borate.", "electronic_dielectric_constant": 3.37, "static_dielectric_constant": 10.7, "mean_born_charges_e": {"Hf": 5.0, "O": -2.15, "Si": 3.74, "Ta": 5.61}}, "run_times": ["r²SCAN+rVV10 relaxation, perturbation theory with a field and Allen–Feldman sums in our DFT code (101 atoms): 713 s on 16 vCPUs (AMD EPYC)."]}